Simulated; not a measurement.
{"formula": "LaNi4Ir", "space_group": "Cmmm", "property": "electric field gradients and quadrupole couplings", "method": {"name": "r²SCAN", "program": "our DFT code", "known_error": "These runs use our DFT code's usual PAW data, as the ground state did."}, "notes": ["The gradients are for atoms at rest. Vzz is the tensor's principal value of largest size. A coupling is the size of eQVzz/h, for the isotope's tabulated quadrupole moment Q (Stone, IAEA, INDC(NDS)-0833, 2021). A site's number counts its element's sites in the structure's order.", "Spin–orbit coupling is left out, which can move the gradients at and beside Ir. In our tests it moved some heavy elements' by next to nothing, and Bi's in Bi₂Se₃ by over half.", "The gradients are those of the magnetic state, whose order, uneven filling of the orbitals or slight distortion can give a site a gradient or an asymmetry that the structure's symmetry forbids. Where it makes a site's atoms differ, the largest is given. An NQR line leaves out the hyperfine field of that order, which would split it."], "caution": "Some of these results are doubtful; see the notes after them.", "values": {"sites": {"La": {"Vzz_1e21_V_per_m2": -7.71, "asymmetry": 0.78, "isotope": "139La", "quadrupole_coupling_size_MHz": 38.4, "highest_NQR_line_MHz": 7.7}, "Ni1": {"Vzz_1e21_V_per_m2": -1.72, "asymmetry": 0.38, "isotope": "61Ni", "quadrupole_coupling_size_MHz": 6.76, "highest_NQR_line_MHz": 3.46}, "Ni2": {"Vzz_1e21_V_per_m2": 0.06, "asymmetry": 0.58, "isotope": "61Ni", "quadrupole_coupling_size_MHz": 0.233, "highest_NQR_line_MHz": 0.123}, "Ir": {"Vzz_1e21_V_per_m2": -24.7, "asymmetry": 0.78, "Vzz_axis": "along b", "isotope": "191Ir", "quadrupole_coupling_size_MHz": 487, "highest_NQR_line_MHz": 267}}}, "structure": {"cell": {"a": 4.965, "b": 8.919, "c": 3.986}, "sites": [["La", "2a", 0, 0, 0], ["Ni", "4f", 0.25, 0.25, 0.5], ["Ni", "4i", 0, 0.3251, 0], ["Ir", "2c", 0.5, 0, 0.5]], "relaxed_in": "r²SCAN", "starting_structure": "a guess, made by putting other elements into another crystal's structure, and relaxing or resizing it with learned potentials"}, "ground_state": {"method": "r²SCAN", "program": "our DFT code", "energy_above_hull_meV_per_atom": 3, "magnetic_order": "ferromagnetic"}, "notes_on_the_results": {"notes": ["By Löwdin's projections in our DFT code, Ir's d orbitals hold 8.12 electrons, and dxy + dx²−y² − (dxz + dyz)/2 − dz² is +0.17, with z along the axis of Vzz. These counts move charge from anions to cations, so they compare only between sites with like neighbours, and to about 0.03 electron. A positive imbalance makes Vzz more positive, but uneven p orbitals, which aren't counted, often outweigh it.", "The gradient at Ir is less sure than the known error says.", "The gradient at Ni1 and Ni2 is less sure than the known error says. In our repeats of gradients over 0.3 × 10²¹ V/m² that passed our other checks, our DFT code's and VASP's sizes differed by over a quarter at 17 of 48 sites of Ni, against 4% of the sites of most other elements.", "At La, Ni1 and Ni2, a coarser mesh of k-points may change the gradient by up to a quarter, or by 0.04 × 10²¹ V/m² where it is small.", "The remaining notes are on the crystal's structure and ground state.", "DFT often gives a metal weak moments that the real one lacks, so this one's may not be real."]}, "run_times": {"this_property": ["Our DFT code, r²SCAN single point with electric field gradients (6 atoms, 4,320 k-points, spin-polarised): 61 s on 16 vCPUs (Intel Xeon).", "Our DFT code, r²SCAN single point with electric field gradients on a coarser k-mesh as a check (6 atoms, 2,048 k-points, spin-polarised): 4.1 min on 4 vCPUs (Intel Xeon).", "Our DFT code, r²SCAN single point (6 atoms, 960 k-points, spin-polarised): 1.9 min on 4 vCPUs (AMD EPYC).", "Together these used 40 vCPU-minutes."]}}